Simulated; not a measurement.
{"formula": "TaWB", "space_group": "Cmcm", "property": "plasma frequency and Fermi velocity", "method": {"name": "r²SCAN", "program": "The DFT code and BoltzTraP2 26.3.1", "known_error": "In our tests on 28 metals, its plasma frequencies missed the measured ones by 13% in the median and were mostly too high, most of all in the magnets Fe and FeSn, at 1.7 and 2.6 times the measured."}, "notes": ["BoltzTraP2 interpolated the bands from 2985 irreducible k-points. The sums over the Fermi surface are at 300 K, without spin–orbit coupling. The plasma frequency is Drude's, unscreened. All electrons are taken to have one mean free path λ, which isn't calculated. Correlations that make electrons heavier are left out."], "values": {"plasma_frequency_eV": 4.64, "rms_fermi_velocity_1e5_m_per_s": 6.06, "resistivity_times_mean_free_path_1e-16_ohm_m2": 15.5, "lowest_plasma_frequency_eV": 4.49, "highest_plasma_frequency_eV": 4.76, "resistivity_times_mean_free_path_along_best_axis_1e-16_ohm_m2": 14.6, "resistivity_times_mean_free_path_along_worst_axis_1e-16_ohm_m2": 16.8}, "structure": {"cell": {"a": 3.253, "b": 14.91, "c": 3.17}, "sites": [["Ta", "4c", 0, 0.0858, 0.25], ["W", "4c", 0, 0.2997, 0.25], ["B", "4c", 0, 0.4649, 0.25]], "relaxed_in": "r²SCAN", "starting_structure": "a calculated one from the Alexandria database"}, "ground_state": {"method": "r²SCAN", "program": "dft", "energy_above_hull_meV_per_atom": 21, "magnetic_order": "none"}, "notes_on_the_results": {"notes": ["The plasma frequency is 4.76 eV along b, 4.68 along c and 4.49 along a, with a root mean square of 4.64. On their own k-mesh, these sums have 0.29 states per eV and atom at the Fermi level.", "The resistivity times λ is 14.6 × 10⁻¹⁶ Ω m² along b, 15.2 along c and 16.8 along a, with a harmonic mean of 15.5.", "The remaining notes are on the crystal's structure and ground state.", "Spin–orbit coupling takes the ground state's density of states at the Fermi level from 0.29 to 0.23 per eV per atom."]}, "run_times": {"this_property": ["r²SCAN single point with band energies, 4 runs (6 atoms, 540 k-points): from 13 s (bands at 192 k-points) to 21 s (bands at 320 k-points) on 4 vCPUs (AMD EPYC), summing to 73 s.", "r²SCAN single point with band energies, 4 runs (6 atoms, 540 k-points): from 7 s (bands at 440 k-points) to 15 s (bands at 1,493 k-points) on 16 vCPUs (AMD EPYC), summing to 45 s.", "BoltzTraP2, band interpolation and Boltzmann transport, 4 runs (6 atoms, 4 bands): from 7 s (192 irreducible k-points) to 53 s (2,985 irreducible k-points) on 4 vCPUs (AMD EPYC), summing to 79 s.", "Together these used 22 vCPU-minutes."]}}